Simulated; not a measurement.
{"formula": "LaNiRhIn", "space_group": "Pmma", "property": "optical response and colour of a metal", "method": {"name": "r²SCAN", "program": "dft", "known_error": "In our tests on 21 metals, its reflectance near 633 nm missed the measured one by 4 percentage points in the median, but by 19 to 28 in copper, TiN and AuAl₂, and in an earlier test by 38 in VN."}, "notes": ["The spectrum is that of independent particles, without local fields or spin–orbit coupling. The free electrons' damping isn't calculated, but taken as 0.1 eV. The transitions between bands are smeared by 0.1 eV, and their lifetimes, which would smooth peaks and dips, are left out.", "A reflectance is a flat surface's at normal incidence, and the colour is that of its mirror reflection in daylight. They and ε are means over polarisations. The film is free-standing and has that mean ε, and the sunlight is AM1.5G. The sphere is far smaller than the wavelength, and a value for a range is a mean over photon energy.", "r²SCAN misplaces the f levels of La, so the transitions from or to them are unreliable.", "The lowest plasmon is taken as the first energy at which ε₁ rises through zero with an ε₂ under 2, or under 5 if that zero is sharp. The strongest peak of energy loss can lie far higher. Over 8 eV ε₁ often grazes zero, so the plasmon can be many eV wide, and another zero could have counted. Its energy hasn't been tested against measurement."], "values": {"unscreened_plasma_energy_of_free_electrons_eV": 4.37, "least_unscreened_plasma_energy_over_polarisations_eV": 4.02, "polarisation_of_plasmon_and_onset": "along b", "lowest_plasmon_eV": 11.9, "interband_onset_eV": null, "reflectance_percent": {"450 nm": 49, "550 nm": 49, "633 nm": 55, "650 nm": 56}, "permittivity_at_633_nm": {"ε1": -4.1, "ε2": 16}, "interband_ε2": {"0.5 eV": 50, "0.75 eV": 43, "1 eV": 37, "1.25 eV": 31, "1.5 eV": 23, "2 eV": 15, "3 eV": 13, "5 eV": 6.9}, "plasmonic_quality_−ε1/ε2_at_633_nm": 0.26, "colour_CIELAB": {"L*": 76, "a*": 4, "b*": 2, "C*": 4}, "sunlight_absorbed_by_an_opaque_piece_percent": 40, "daylight_through_a_10_nm_film_percent": 31, "width_of_hyperbolic_range_eV": 0.0, "absorption_of_a_small_sphere_in_water_um2_per_um3": {"400 to 700 nm": 18, "700 to 1350 nm": 5.4}, "mean_interband_ε2_from_800_to_2500_nm": 36}, "structure": {"cell": {"a": 5.508, "b": 4.145, "c": 7.124}, "sites": [["La", "2e", 0.25, 0, 0.2589], ["Ni", "2e", 0.25, 0, 0.8747], ["Rh", "2b", 0, 0.5, 0], ["In", "2f", 0.25, 0.5, 0.6534]], "relaxed_in": "r²SCAN", "starting_structure": "a calculated one, made by putting other elements into a structure from the Materials Project or the Crystallography Open Database and relaxing it with the learned potential PET-OMat"}, "ground_state": {"method": "r²SCAN", "program": "dft", "energy_above_hull_meV_per_atom": 32, "magnetic_order": "none"}, "notes_on_the_results": {"notes": ["The free electrons' plasma energy is 4.37 eV (4.5 along a, 4.5 along b and 4.0 along c). The plasmon is given for light polarised along b, where the crystal conducts best. That polarisation's ε₁ first rises through zero at 3.03 eV, but with an ε₂ of 11 that is too damped to count as a plasmon. The lowest zero that is sharp, or has little loss, is the plasmon at 11.90 eV.", "For light polarised along b, the ε₂ of the transitions between bands is already over 1 at 0.3 eV, the lowest energy that is looked at, so no onset is given. A clear window, in which it stays under 1 just above the plasmon, is looked for only where the plasmon lies under 5 eV.", "At 633 nm, depending on the polarisation, it reflects 58% along a, 57% along b and 51% along c, a contrast of 6 points by the unrounded values.", "The absorption of a small sphere of it in water has no strong, clear peak between 0.5 and 5 eV, but rises to 76 μm² per μm³ by 5 eV. The sphere's plasmon needs ε₁ near −3.5 and a small ε₂.", "From 2.08 eV to 3.14 eV, ε₁ is negative for one polarisation and positive for another, and that is the widest of several such stretches. But to count as hyperbolic it has to be larger in size than ε₂ in both, and no such range is 0.05 eV wide. Within that stretch it comes nearest at 2.24 eV, where ε is −2.7 + 15i along a, −2.9 + 13i along b and 3.1 + 13i along c."]}, "run_times": {"this_property": ["r²SCAN single point with independent-particle optics (8 atoms, 336 k-points, 84-point k-mesh for the optics, 153 bands, k·p interpolation between the k-points): 2.3 min on 4 vCPUs (AMD EPYC)."]}}